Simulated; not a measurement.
{"property": "adsorption energy", "adsorbate": "Ti(OMe)4", "adsorbate_name": "tetramethoxotitanium", "adsorbate_formula": "C4H12O4Ti", "surface": "bare monoclinic ZrO₂(-111)", "series": ["Adsorption of compounds of Ti on bare monoclinic ZrO₂(-111), changing the ligands", "Adsorption of Ti(OMe)4 on bare oxides, changing the oxide"], "definition": "The energy of the slab with one adsorbate, less those of the relaxed clean slab and the free adsorbate, so that a negative one means binding. It has no zero-point, thermal or spin–orbit term.", "method": "Plane-wave PAW DFT, with a dipole correction and Gaussian smearing of 0.01 eV, extrapolated to none. r²SCAN+rVV10 relaxed the slabs at a cutoff of 570 eV with the Γ point. rev-vdW-DF2, RPBE-D3, HSE06-D3 and ωB97M-V are self-consistent single points on those structures, at 510 eV (570 for ωB97M-V). D3 is the dftd3 library's, with zero damping for RPBE and Becke–Johnson damping for HSE06. The free adsorbate is in a box, at Γ, relaxed from a conformer that the learned potential OrbMol chose. The DFT code's cutoffs are the middle of a smooth edge, and its single points have its search for lower electronic states. The slab's runs have no spin, and that with the adsorbate was tested for a magnetic state.", "slab": "The slab was cut from the bulk crystal, with 3 trilayers, of which the lowest is held. Its back is bare and relaxed. Its cell has 72 O and 36 Zr, and one adsorbate on one side, which is 0.75 per nm².", "search": "The learned potential PET-MAD with D3 and another learned potential proposed poses from 240 starts and 48 further moves. DFT took a few steps in 10 trials, and went on to relax 3. The search was for the whole molecule, and didn't look for its reactions, whose products may lie much lower. Starts were put in contact, so a barrier may lie between the gas and a structure here.", "known_errors": "Against 25 measured energies of small molecules on bare MgO, TiO₂ and ZnO, r²SCAN+rVV10 passed our check. It missed them by 0.12 eV on average (20% of their mean), always binding too strongly, and changes between like cases by 0.08 eV (23%). The other methods' errors in the energies were 9% in rev-vdW-DF2, 17% in RPBE-D3, 24% in HSE06-D3 and 19% in ωB97M-V. None of those adsorbates had Ti, so this case counts as unchecked. In 76 adsorptions of molecules on silicon and, less often, its oxide and nitride, mostly weak ones, the mean differences from our values corrected to CCSD(T) were 8% (0.05 eV) for r²SCAN+rVV10, 10% for rev-vdW-DF2, 12% for ωB97M-V, 15% for RPBE-D3 and 17% for HSE06-D3. In 70 random cases, two searches that were at least as thorough as this one differed by over 0.05 eV in five (by up to 1.2 eV, or about 50%), and in a sixth only one of them found a minimum with the molecule whole. So a lower structure is missed in a few per cent or more. In 25 cases, 1.3 to 2 times the area moved the energy by 0.02 eV on average (1%), and 0.19 at most. In 27 cases on nine crystalline faces, a slab half as thick again moved it by 0.01 eV on average (1%) and 0.08 at most, but on rutile TiO₂(110) the thickness moved it by up to 0.3 eV (12%).", "notes": ["The energies count from a single molecule, but its vapour can be largely dimers or larger clusters, from which it would bind less strongly."], "adsorption_energy_eV": {"r²SCAN+rVV10": -3.74, "rev-vdW-DF2": -3.19, "RPBE-D3": -2.78, "HSE06-D3": -3.88, "ωB97M-V": -3.88}, "agreement": "The 5 functionals agree on the sign. They span 1.10 eV, or 29% of r²SCAN+rVV10's value.", "log10_of_the_desorption_rate_per_s": {"about": "Only an estimate, which takes the binding energy for the barrier. Its prefactor of 1e16 per second is assumed, and could be off by two or three powers of ten. Each 0.1 eV of error in the energy is about another, and r²SCAN+rVV10 mostly binds too strongly, so the true rate is probably higher, and may lie outside the range. A reaction may come first.", "150 °C": {"r²SCAN+rVV10": -29, "range_over_the_functionals": [-30, -17]}, "300 °C": {"r²SCAN+rVV10": -17, "range_over_the_functionals": [-18, -8]}}, "in_r²SCAN+rVV10": {"geometry": {"about": "A bond here is a distance within 0.4 Å of the sum of two covalent radii, or 0.3 Å with H.", "binding": "Its Ti is bonded to 1 O of the surface; 3 of its O are each bonded to 1 Zr of the surface.", "bonds_to_the_surface": {"adsorbate Ti (which had bonds to 4 O) to surface O (which had bonds to 3 Zr)": {"ang": [1.92], "bond_index_ICOBI": [0.65]}, "adsorbate O (which had bonds to 1 C and 1 Ti) to surface Zr (which had bonds to 6 O)": {"ang": [2.25, 2.27, 2.29], "bond_index_ICOBI": [0.38, 0.35, 0.32]}}, "height_of_its_lowest_O_over_the_outermost_O_ang": 0.88, "its_most_changed_bonds_free_and_adsorbed_ang": {"Ti–O": [[1.804, 1.936], [1.804, 1.907], [1.804, 1.883], [1.804, 1.8]], "C–O": [[1.401, 1.42], [1.401, 1.42], [1.401, 1.418], [1.401, 1.394]]}, "largest_move_in_the_slab_but_for_H_ang": {"O": 0.24}, "shortest_distance_to_its_periodic_images_ang": 5.85}, "parts_of_the_energy_eV": {"straining_the_slab": 0.54, "straining_the_adsorbate": 0.94, "between_its_periodic_images_without_the_slab": 0.01, "joining_the_two_in_those_shapes": -5.23}, "rVV10's_term_within_the_whole_eV": -0.71, "bader_charges_e": {"net_on_the_adsorbate's_atoms": -0.06, "at_its_closest_bonds_before_and_after": {"adsorbate Ti (which had bonds to 4 O)": [2.26, 2.31], "surface O (which had bonds to 3 Zr)": [-1.36, -1.31], "adsorbate O (which had bonds to 1 C and 1 Ti)": [-1.17, -1.21], "surface Zr (which had bonds to 6 O)": [2.65, 2.68]}}, "dipole_of_the_free_adsorbate_debye": 0.04, "shift_of_the_vacuum_level_on_adsorption_eV": -1.33, "other_relaxed_structures": [{"binding": "Its Ti is bonded to 2 O of the surface; 3 of its O are each bonded to 1 Zr of the surface.", "closest_bonds": ["adsorbate Ti (which had bonds to 4 O) to surface O (which had bonds to 2 Zr), 1.91 Å", "adsorbate O (which had bonds to 1 C and 1 Ti) to surface Zr (which had bonds to 6 O), 2.17 Å"], "energy_from_the_same_zero_eV": -3.68}], "structure": {"about": "In Å, from the slab's nearest atom, with z along the outward normal.", "cell_ang": [[11.97, 0.0, 0.0], [-4.981, 11.115, 0.0], [0.0, 0.0, 33.0]], "adsorbate": ["Ti -0.25 -0.01 1.90", "C -3.21 0.40 2.25", "O -2.08 0.22 1.41", "H -2.89 0.42 3.30", "H -3.68 1.36 2.02", "H -3.91 -0.42 2.09", "C 0.68 -2.78 2.67", "O 0.55 -1.76 1.69", "H 1.08 -2.36 3.59", "H 1.37 -3.54 2.29", "H -0.29 -3.24 2.86", "C 1.01 2.58 2.85", "O 0.45 1.74 1.85", "H 0.67 2.25 3.84", "H 0.67 3.60 2.67", "H 2.10 2.53 2.80", "C -0.63 -0.52 5.02", "O -0.46 -0.17 3.68", "H 0.34 -0.58 5.52", "H -1.12 -1.49 5.11", "H -1.24 0.23 5.54"], "nearest_atoms_of_the_slab": ["O 0.00 0.00 0.00", "Zr -2.05 0.43 -0.83", "Zr 0.52 -2.15 -0.54", "Zr 1.16 2.01 -0.31", "O -3.69 -2.63 0.53", "O 2.72 1.06 0.52", "O -0.03 3.91 0.06", "O 1.75 -3.86 -0.38", "O -4.00 -0.14 -0.63", "O -3.18 2.22 -0.60", "O -0.73 -3.72 0.07", "O 2.53 -1.50 -0.63", "Zr -5.20 1.64 -0.68", "Zr -5.24 -1.80 -0.41", "O -6.37 0.10 0.09", "O -1.53 -1.59 -1.34", "O 2.42 3.63 -0.38", "O 1.97 -6.42 0.54", "Zr 0.42 -5.56 -0.37", "O -0.78 1.98 -1.54", "O -5.79 3.73 0.01", "Zr 1.16 5.42 -0.65"]}}, "orbital_levels_from_the_vacuum_eV": {"about": "A thin slab's edges differ from a thick crystal's, and may be those of either face. An empty level within 1.2 eV of the vacuum is left out.", "r²SCAN+rVV10": {"clean_slab_over_the_whole_zone": {"highest_filled": -6.85, "lowest_empty": -2.74}, "free_adsorbate": {"highest_filled": -6.44, "lowest_empty": -1.54}, "with_the_adsorbate_on_the_mesh": {"highest_filled": -5.55, "lowest_empty": -2.22, "shares_of_those_on_the_adsorbate": [0.0, 0.92]}}, "HSE06": {"clean_slab_over_the_whole_zone": {"highest_filled": -7.54, "lowest_empty": -2.34}, "free_adsorbate": {"highest_filled": -7.28}, "with_the_adsorbate_on_the_mesh": {"highest_filled": -6.25, "lowest_empty": -1.73, "shares_of_those_on_the_adsorbate": [0.0, 0.91]}}}, "runs_below": "They are those on the slab with its adsorbate, and any that ran out of memory. The references' had like inputs, and are left out with their warnings. The first steps were stopped after six on purpose, which the DFT code can call a failure.", "run_times": ["run in the DFT code that needed more memory, 4 runs: 54 to 1,231 s each on 8 vCPUs (AMD EPYC, Intel Xeon).", "relaxations with a learned potential, and not DFT (129 atoms): 66 s on one shared H100.", "search for poses with the learned potential PET-MAD-S 1.6.0 and D3 (129 atoms): 1,619 s on 16 vCPUs (Intel Xeon).", "r²SCAN+rVV10 first steps from several poses in the DFT code, 3 runs (129 atoms): 303 to 588 s each on 8 vCPUs (AMD EPYC).", "r²SCAN+rVV10 relaxation, 3 runs (129 atoms): 418 to 1,668 s each on 8 vCPUs (Intel Xeon).", "r²SCAN+rVV10 single point, 2 runs (129 atoms): 251 to 392 s each on 16 vCPUs (Intel Xeon).", "rev-vdW-DF2 and RPBE single points (129 atoms): 118 s on 8 vCPUs (Intel Xeon).", "HSE06 single point (129 atoms): 1,065 s on 8 vCPUs (Intel Xeon).", "ωB97M-V single point (129 atoms): 2,825 s on 16 vCPUs (Intel Xeon)."]}